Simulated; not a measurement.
{"formula": "Ti3O3N2", "space_group": "Cm", "property": "Seebeck coefficient against doping and temperature", "of": {"carriers": "electrons"}, "method": {"name": "Boltzmann equation at a constant relaxation time, on r²SCAN's bands with spin–orbit coupling", "program": "The DFT code and BoltzTraP2 26.3.1", "known_error": "In our only tests with gaps over 1 eV in r²SCAN, on three oxides and TiCoSb, whose gaps reach 2.2 eV, it fell short of all 14 measured coefficients, typically by a third. Our checks add no k-points between the lines that a note describes, so a value can occasionally be off by several times what they show, above all where many bands cross near an edge, as in a supercell."}, "notes": ["Each mass is that of one parabolic band with as many electrons and the same conductivity or Seebeck coefficient.", "While one sign of carrier conducts, the coefficient depends on how the relaxation time changes with energy, and not on its length. The second set of values has scattering in proportion to the density of states, which in doped crystals missed measurements by more, nearly always falling short, and sometimes had the wrong sign.", "The highest power factor is sought among the dopings of 10¹⁷ to 10²¹ per cm³ that give the coefficient the carriers' own sign, and leave the Fermi level within 0.5 eV of the gap.", "Doping only moves the Fermi level in the static crystal's bands, which is crude at 10²¹ per cm³. Phonon drag and polarons are left out, and whether the crystal can be so doped or so heated isn't calculated.", "The remaining notes are on the crystal's structure and ground state.", "The gap in r²SCAN is typically 20 to 30% too narrow, by our tests."], "caution": "Some of these results are doubtful; see the notes after them.", "structure": {"cell": {"a": 9.694, "b": 3.821, "c": 9.836, "beta": 90.53}, "sites": [["Ti", "2a", 0, 0, 0], ["Ti", "2a", 0.0014, 0, 0.3748], ["Ti", "2a", 0.0543, 0, 0.6832], ["Ti", "2a", 0.6549, 0, 0.1916], ["Ti", "2a", 0.7138, 0, 0.4907], ["Ti", "2a", 0.7195, 0, 0.8739], ["O", "2a", 0.5389, 0, 0.0047], ["O", "2a", 0.6077, 0, 0.6855], ["O", "2a", 0.807, 0, 0.0492], ["O", "2a", 0.8089, 0, 0.3159], ["O", "2a", 0.8961, 0, 0.8117], ["O", "2a", 0.9017, 0, 0.5518], ["N", "2a", 0.0918, 0, 0.1791], ["N", "2a", 0.1591, 0, 0.8622], ["N", "2a", 0.1647, 0, 0.5137], ["N", "2a", 0.5487, 0, 0.3611]], "relaxed_in": "r²SCAN", "starting_structure": "a calculated one from the Alexandria database"}, "values": {"net_doping_per_cm3": [1e+18, 1e+19, 1e+20, 1e+21], "seebeck_coefficient_microvolt_per_K": {"300 K": [-559, -362, -179, -47], "600 K": [-650, -452, -258, -83], "900 K": [-695, -496, -300, -113]}, "seebeck_coefficient_with_scattering_by_density_of_states_microvolt_per_K": {"300 K": [-502, -305, -124, -42], "600 K": [-598, -401, -211, -76], "900 K": [-655, -458, -264, -94]}, "seebeck_coefficient_by_axis_microvolt_per_K": {"best conducting": {"300 K": [-564, -367, -184, -54], "600 K": [-660, -462, -268, -91], "900 K": [-703, -505, -308, -119]}, "second": {"300 K": [-544, -347, -160, -8], "600 K": [-615, -416, -220, -25], "900 K": [-649, -451, -253, -59]}, "third": {"300 K": [-549, -352, -166, -11], "600 K": [-623, -425, -229, -42], "900 K": [-669, -471, -275, -108]}}, "conductivity_over_relaxation_time_1e18_per_ohm_m_s": {"300 K": [0.027, 0.27, 2.6, 20], "600 K": [0.024, 0.24, 2.3, 19], "900 K": [0.021, 0.21, 2.0, 17]}, "conductivity_over_relaxation_time_by_axis_1e18_per_ohm_m_s": {"best conducting": {"300 K": [0.061, 0.61, 6.0, 52], "600 K": [0.056, 0.56, 5.6, 50], "900 K": [0.052, 0.52, 5.1, 46]}, "second": {"300 K": [0.017, 0.17, 1.5, 7.2], "600 K": [0.012, 0.12, 1.1, 5.8], "900 K": [0.0086, 0.086, 0.81, 4.7]}, "third": {"300 K": [0.004, 0.039, 0.37, 1.9], "600 K": [0.003, 0.03, 0.28, 1.6], "900 K": [0.0023, 0.023, 0.22, 1.5]}}, "undoped_seebeck_coefficient_microvolt_per_K": {"900 K": -554}, "undoped_seebeck_coefficient_with_scattering_by_density_of_states_microvolt_per_K": {"900 K": -982}, "undoped_seebeck_coefficient_by_axis_microvolt_per_K": {"best conducting": {"900 K": -692}, "second": {"900 K": -225}, "third": {"900 K": 256}}, "undoped_conductivity_over_relaxation_time_1e18_per_ohm_m_s": {"900 K": 6.3e-05}, "undoped_conductivity_over_relaxation_time_by_axis_1e18_per_ohm_m_s": {"best conducting": {"900 K": 0.00015}, "second": {"900 K": 3.1e-05}, "third": {"900 K": 1.2e-05}}, "undoped_carriers_of_each_sign_per_cm3": {"900 K": 2200000000000000.0}, "fermi_level_above_the_conduction_band_bottom_eV": {"300 K": [-0.1, -0.04, 0.03, 0.18], "600 K": [-0.27, -0.15, -0.02, 0.17], "900 K": [-0.45, -0.27, -0.09, 0.16]}, "conductivity_mass_in_electron_masses": {"300 K": [1.0, 1.0, 1.1, 1.4], "600 K": [1.2, 1.2, 1.2, 1.5], "900 K": [1.3, 1.4, 1.4, 1.6]}, "seebeck_mass_in_electron_masses": {"300 K": [1.7, 1.7, 1.7, 1.6], "600 K": [1.7, 1.7, 1.7, 1.5], "900 K": [1.6, 1.6, 1.6, 1.4]}, "highest_power_factor_over_relaxation_time_1e10_W_per_m_K2_s": {"300 K": 9.0, "600 K": 19, "900 K": 26}, "doping_at_that_power_factor_per_cm3": {"300 K": 2e+20, "600 K": 3e+20, "900 K": 4e+20}, "seebeck_coefficient_at_that_power_factor_microvolt_per_K": {"300 K": -131, "600 K": -164, "900 K": -176}, "gap_of_these_bands_eV": 1.96}, "ground_state": {"method": "r²SCAN", "program": "dft", "energy_above_hull_meV_per_atom": 10, "magnetic_order": "none"}, "notes_on_the_results": {"notes": ["The bands have a gap of 1.96 eV, against a gap of 1.96 eV without spin–orbit coupling.", "Within 0.3 eV of their bottom, the conduction bands have minima at the zone-boundary point k = (1, 0, 0) (one valley). Here k is in the reciprocal axes of the conventional cell. Valleys with a barrier of under 15 meV between them count as one. Where two bands cross, the interpolation can make the crossing look like a valley.", "The sums count the calculated bands' states within 1.2 eV of the band edges, with BoltzTraP2's limit on the Fermi function's argument (fd._FD_XMAX) set to 60. For the second set, our script finds the mean squared velocity at each energy in bins of 0.005 meV, on up to eight randomly shifted k-meshes.", "BoltzTraP2 interpolated the bands from 661 k-points that symmetry leaves distinct, and misses further points near the edges by about 1 meV. The crystal's lattice planes lie up to 9.8 Å apart, so each k-point near a band edge was put on a line of 12 across the zone, at right angles to those planes. As a check, the sums were repeated with lines of half as many, and with a Fourier series that is smoother from one line to the next, each time with other random shifts. That changes the given tables of Seebeck coefficients and conductivities by 2% or less, with a coefficient's size taken as at least 86 μV/K and at most 500.", "The undoped values hang on the gap, and the coefficient above all on the assumption that electrons and holes have the same relaxation time. At 900 K they hold only for a perfect crystal, since a real one's defects can outnumber so few carriers. At 300 and 600 K so few carriers cross the gap that they aren't given.", "The values without an axis are for grains of all orientations side by side. In so low a symmetry the axes are the conductivity's principal ones, which are found anew at each doping and temperature. It can conduct under 5% as well along the third as it does at best, so the coefficient there is of little use."]}, "run_times": {"this_property": ["r²SCAN+SOC single point with band energies, 2 runs (16 atoms, 48 k-points): 32 s (bands at 69 k-points) and 57 s (bands at 196 k-points) on 16 vCPUs (AMD EPYC).", "r²SCAN+SOC single point with band energies, 2 runs (16 atoms, 48 k-points, bands at 221 k-points): 1.7 to 1.9 min each on 16 vCPUs (Intel Xeon).", "BoltzTraP2, band interpolation and Boltzmann transport, 3 runs (16 atoms, 26 bands): from 34 s (661 irreducible k-points) to 39 s (334 irreducible k-points) on 4 vCPUs (AMD EPYC), summing to 1.8 min.", "BoltzTraP2, band interpolation and search for valleys (16 atoms, 26 bands, 225 irreducible k-points): 3 s on 4 vCPUs (Intel Xeon).", "Together these used 89 vCPU-minutes."]}}